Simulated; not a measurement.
{"formula": "CrSnSe3", "space_group": "R-3", "property": "one free layer's structure and bands, and the energy to peel it off the crystal", "method": {"name": "r²SCAN+rVV10, with HSE06 for the gap that is marked so", "program": "dft", "known_error": "Layers with moments or a Hubbard U are all but untested against measurement, and in our tests of r²SCAN+rVV10 on others its exfoliation energies lay within the wide scatter of measurements for three crystals and 35% under the one measurement for a fourth, the gaps of 11 monolayers were on average a fifth narrower than tunnelling spectra give on a substrate (which itself narrows them), and the ionisation energies of three dichalcogenides were within 0.15 eV of the usual values on a substrate, so that with the narrow gaps their affinities came out 0.4 to 0.6 eV too large, while wide-gap BN's ionisation energy was 1.5 eV too small. Those tests were all without HSE06."}, "notes": ["The layer's other figures leave out spin–orbit coupling.", "The free layer keeps the order of spins that it has within the crystal, and no other was tried.", "The shortest contact between the crystal's layers is Se–Se.", "The layer was relaxed with about 14 Å of vacuum between its images, keeping its symmetry, and wasn't tested for distortions or unstable vibrations. Its cell is converged to about 0.3% by its stress, with any steps made between relaxations in fixed cells.", "The space group and the ground state are the bulk crystal's, as are the sizes of the errors in the later notes, though their warnings about the method hold for the layer too.", "The remaining notes are on the crystal's structure and ground state.", "Without a U, the gap in r²SCAN+rVV10 of a compound with moments on an open d shell can be several times too narrow.", "r²SCAN+rVV10 can choose the wrong magnetic order, or give one to a crystal that really has none."], "caution": "Some of these results are doubtful; see the notes after them.", "structure": {"free_layer": {"layer_group_in_its_standard_setting": "p-31m", "cell": {"a": 6.516, "b": 6.516, "gamma": 120.0}, "columns": ["element", "x", "y", "height_Å", "moment_within_its_sphere_μB"], "atoms": [["Cr", 0.3333, 0.6667, 0.0, 2.98], ["Cr", 0.6667, 0.3333, 0.0, 2.98], ["Sn", 0.0, 0.0, -1.335, 0.03], ["Sn", 0.0, 0.0, 1.335, 0.03], ["Se", 0.0, 0.3911, -1.632, -0.09], ["Se", 0.3911, 0.0, -1.632, -0.09], ["Se", 0.6089, 0.6089, -1.632, -0.09], ["Se", 0.0, 0.6089, 1.632, -0.09], ["Se", 0.3911, 0.3911, 1.632, -0.09], ["Se", 0.6089, 0.0, 1.632, -0.09]], "relaxed_in": "r²SCAN+rVV10"}, "bulk_crystal": {"cell": {"a": 6.547, "c": 19.295}, "sites": [["Cr", "6c", 0, 0, 0.1656], ["Sn", "6c", 0, 0, 0.4301], ["Se", "18f", 0.0039, 0.3922, 0.4165]], "relaxed_in": "r²SCAN+rVV10", "starting_structure": "a guess, made by putting other elements into a structure that a learned potential had relaxed, and scaling its cell"}}, "values": {"exfoliation_energy_meV_per_Å2": 22.2, "exfoliation_energy_meV_per_atom": 82, "layer_band_gap_eV": 0.99, "layer_gap_is_direct": false, "layer_least_direct_gap_within_one_spin_eV": 1.15, "layer_valence_top_at": "Γ", "layer_conduction_bottom_at": "K", "layer_band_gap_hse06_eV": 1.52, "layer_band_gap_with_spin_orbit_eV": 0.99, "layer_ionisation_energy_eV": 5.58, "layer_electron_affinity_eV": 4.58, "layer_magnetic_order": "ferromagnetic", "layer_net_moment_μB_per_formula_unit": 3.0, "layer_thickness_between_outermost_nuclei_Å": 3.26, "layer_strain_when_freed_percent": -0.5, "layer_spacing_in_the_crystal_Å": 6.43, "shortest_contact_between_layers_Å": 3.8}, "ground_state": {"method": "r²SCAN+rVV10", "program": "dft", "energy_above_hull_meV_per_atom": 108, "magnetic_order": "ferromagnetic"}, "notes_on_the_results": {"notes": ["The edges of the layer's gap belong to opposite spins.", "Where the edges lie is less sure than the gap, since other valleys may come close.", "In HSE06, by the DFT code, at the same positions and without spin–orbit coupling, the layer's gap is 1.52 eV. The crystal's gap in HSE06 is 0.90 eV.", "In the DFT code's r²SCAN+rVV10, the layer's gap is 0.99 eV with spin–orbit coupling and 0.99 eV without. The run with the coupling was started with the spins along the layer's normal.", "The remaining notes are on the crystal's structure and ground state.", "The gap depends on the magnetic order: on the k-points of the final runs in r²SCAN+rVV10, an order with opposed spins at +6.7 meV per Cr has a gap about 0.3 eV wider than the given order's."]}, "run_times": {"this_property": ["r²SCAN+rVV10 single point, 6 runs (10 atoms, 150 k-points, spin-polarised): 8 to 24 s each on 16 vCPUs (AMD EPYC), summing to 86 s.", "r²SCAN+rVV10 single point, 2 runs (10 atoms, spin-polarised, cell with vacuum): 14 s (16 k-points) and 16 s (25 k-points) on 4 vCPUs.", "r²SCAN+rVV10 relaxation in a fixed cell, 3 runs (10 atoms, 25 k-points, spin-polarised, cell with vacuum): from 11 s (5 steps) to 14 s (6 steps) on 16 vCPUs (AMD EPYC), summing to 38 s.", "r²SCAN+rVV10 single point with band energies, 5 runs (10 atoms, spin-polarised, cell with vacuum): from 13 s to 16 s (both of those: 16 k-points, bands at 18 k-points) on 16 vCPUs (AMD EPYC), summing to 74 s.", "HSE06 single point with band energies, 3 runs (10 atoms, bands at 2 k-points, spin-polarised): from 65 s (50 k-points) to 70 s (12 k-points, cell with vacuum) on 16 vCPUs (AMD EPYC), summing to 3.4 min.", "PBEsol+U single point, 6 runs (10 atoms, 16 k-points, spin-polarised): 6 to 18 s each on 4 vCPUs (AMD EPYC), summing to 82 s.", "PBEsol+U search for the lowest filling of the orbitals (10 atoms, 16 k-points, spin-polarised, light settings): 1.8 min on 4 vCPUs (AMD EPYC).", "r²SCAN+rVV10+SOC single point with band energies (10 atoms, 12 k-points, bands at 17 k-points, cell with vacuum): 29 s on 16 vCPUs (AMD EPYC).", "Together these used 2.1 vCPU-hours."]}}